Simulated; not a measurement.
{"material": "amorphous SiO₂/largely crystalline HfO₂ with an oxide layer of 50% Mg and 50% U", "family": "dipole layers between amorphous silica and largely crystalline hafnia", "design": {"dopant": "U", "codopant": "Mg", "share": 50}, "added_cations_1e14_per_cm2": {"Mg": 3.63, "U": 3.63}, "method": "Learned potentials made this structure. NEP89 quenched the two films, and PET-MAD relaxed them, and then, with every mass set to 25 u, melted the middle of the stack at 5000 K, held it at 3200 K for 4.5 ps, cooled it to 1400 K in 9 ps and then to 100 K, and relaxed it. r²SCAN at 500 eV (PAW, Γ point, dipole correction) then relaxed it for up to 12 steps, towards 0.12 eV/Å. Atoms tagged 0 stayed where the potentials put them, and those tagged 2 moved as one body. The undoped stacks' and crystalline oxides' values were calculated beforehand in the DFT code, with the same PAW files. A threshold shift is the vacuum step of a blank, which is the same stack with a layer of HfO₂, less this stack's.", "check_against_measurements": "This method missed its check: for six elements, differences between mean shifts were 0.32 V off, where 0.25 was allowed and predicting no change gives 0.44. That supports a large change's direction, and not its size. The other quantities are unchecked. No measured shift was compared for U.", "limits": "There is no silicon channel, gate metal or fixed charge, and the layer was put at the interface by hand. The potentials have no explicit long-range electrostatics. PET-MAD's energies favour large dipoles more than r²SCAN's do, so it probably exaggerates differences between layers. The slab's free faces can set its gap. The melt's height is fixed by an assumed volume for each oxide, which the added thickness mostly repeats.", "note": "This is one small glass. Its step scatters from glass to glass by 0.6 to 1.2 V, depending on the layer, so only the mean of many is a prediction. A state's shares are as the DFT code divides it among the atoms, and another division would give other shares.", "zero_of_the_shifts": "The blank only adds HfO₂ to HfO₂, which should shift nothing, yet its vacuum step lies 0.26 ± 0.05 V from that of the stack with no layer, for an unknown cause. So the zero of these shifts is unsure by about that much, and those from the blank were mostly more negative than the measured ones.", "threshold_shift_of_all_cells_V": {"mean": -0.366, "standard_error": 0.068, "cells": 126, "mean_from_the_stack_with_no_layer": -0.092}, "r2SCAN": {"vacuum_step_hafnia_less_silica_eV": -2.106, "slab_gap_eV": 1.252, "highest_filled_state_shares": {"O": 0.95, "Si": 0.04, "Hf": 0.0, "Mg": 0.01, "U": 0.0}, "lowest_empty_state_shares": {"O": 0.14, "Si": 0.0, "Hf": 0.01, "Mg": 0.0, "U": 0.85}, "threshold_shift_V": 0.481, "largest_force_left_eV_per_angstrom": 0.119, "dopants": {"Mg": {"effective_coordination_number": 4.07, "oxygen_bond_angstrom": 2.024, "share_of_its_oxygens_on_Si": 0.71, "share_of_its_oxygens_on_Hf": 0.53}, "U": {"effective_coordination_number": 4.02, "oxygen_bond_angstrom": 1.989, "share_of_its_oxygens_on_Si": 0.11, "share_of_its_oxygens_on_Hf": 0.67}}, "Si_O_Si_bridges": 39, "oxygens_on_one_Si": 18, "O_O_bonds": 0}, "structure_from_the_learned_potentials": {"cell_angstrom": [10.5, 10.5, 30.0], "elements": "O Si O O O O O O O O O O O Si Si Si O O Si Si O O O O Si Si O Si Si O Si O Si O O O O Si O Si Si O O O Si O O O O O Si O O O O O O O Si O Si O Si O O Si Si Si Si O O O O Hf O O O Hf O O O Hf O O Hf O O Hf Hf O O Hf O O O O Hf O O O O Hf Hf O Hf O Hf Hf O Hf O O O Hf O O Hf O O Hf O O O Hf Hf O Hf O O O O Hf Hf O O Hf O O O O O Hf O O O Mg O O O O U Mg U O U Mg O Mg O O O O O O O O U O", "tags": "100110001110111100110010000011100110110001111101011010011110000111001100121121222111221122211111122121222221211212221121221121112212211221112221111111111111111111111111", "positions_angstrom": [[3.311, 9.042, 13.841], [8.002, 7.991, 6.377], [7.133, 3.147, 7.748], [7.819, 6.56, 9.776], [10.159, 2.134, 13.286], [8.863, 3.274, 5.84], [6.727, 7.056, 5.991], [1.797, 2.548, 8.827], [7.525, 5.841, 14.935], [5.706, 10.076, 18.354], [2.725, 5.974, 11.324], [3.029, 1.208, 6.913], [7.121, 4.532, 12.767], [7.29, 9.727, 15.103], [9.6, 1.362, 11.989], [10.291, 9.648, 15.902], [7.755, 9.486, 5.716], [6.931, 1.698, 5.492], [5.716, 3.768, 13.15], [2.724, 9.466, 12.325], [6.109, 5.636, 8.124], [7.339, 0.576, 7.852], [10.452, 2.099, 10.766], [2.779, 5.827, 8.729], [5.842, 5.8, 6.536], [6.678, 1.872, 8.619], [9.803, 2.257, 8.296], [6.895, 0.259, 6.293], [4.838, 9.381, 9.978], [1.293, 6.125, 16.336], [2.78, 5.108, 12.669], [10.271, 7.116, 8.509], [10.006, 3.238, 6.978], [2.557, 0.555, 12.091], [5.587, 2.336, 12.341], [5.298, 10.439, 6.295], [5.103, 5.769, 10.362], [6.532, 1.395, 11.392], [10.113, 4.796, 7.424], [2.876, 5.554, 7.129], [8.895, 7.682, 9.167], [7.014, 2.248, 10.109], [7.973, 1.28, 12.128], [5.758, 0.073, 10.763], [8.309, 5.392, 13.573], [10.042, 10.348, 11.966], [8.03, 8.326, 7.962], [3.512, 3.694, 10.416], [1.516, 6.285, 6.544], [0.122, 8.796, 14.565], [0.432, 3.492, 13.702], [4.183, 9.732, 8.461], [7.985, 9.249, 13.736], [0.881, 2.665, 6.328], [4.234, 6.1, 6.406], [9.398, 8.445, 10.495], [7.505, 2.365, 16.97], [3.711, 8.968, 11.064], [3.555, 5.244, 10.1], [3.01, 3.944, 6.936], [10.464, 6.344, 7.085], [6.355, 4.455, 5.721], [4.367, 0.51, 7.499], [1.612, 3.903, 12.556], [0.766, 0.134, 9.105], [6.218, 6.54, 9.485], [2.219, 2.569, 7.247], [7.271, 3.165, 6.136], [0.442, 1.658, 9.245], [5.77, 8.115, 9.595], [9.401, 7.14, 6.078], [5.075, 1.674, 8.401], [7.08, 4.77, 20.19], [9.15, 10.078, 24.081], [4.566, 6.396, 15.739], [9.96, 6.317, 18.626], [5.649, 8.614, 22.687], [0.44, 8.138, 18.938], [2.149, 0.837, 22.5], [2.15, 3.362, 22.689], [7.4, 0.871, 24.456], [0.71, 4.728, 17.915], [0.365, 7.003, 20.861], [1.7, 4.344, 19.634], [7.398, 7.495, 22.977], [3.898, 6.122, 24.448], [2.434, 1.622, 18.556], [9.614, 8.523, 12.747], [2.15, 10.079, 24.082], [3.901, 8.93, 24.508], [9.148, 0.831, 22.498], [2.16, 0.766, 20.37], [7.478, 7.225, 20.751], [5.108, 3.938, 17.352], [8.028, 7.534, 17.437], [2.532, 3.873, 17.301], [5.635, 6.293, 20.333], [3.9, 0.872, 24.452], [2.15, 8.612, 22.69], [9.092, 9.082, 19.151], [5.65, 6.088, 22.495], [2.397, 6.057, 20.41], [3.899, 2.247, 22.981], [9.149, 3.357, 22.692], [5.65, 4.831, 24.077], [7.396, 3.681, 24.507], [3.898, 7.498, 22.979], [9.014, 5.88, 20.361], [7.398, 8.929, 24.504], [5.634, 2.247, 16.218], [0.037, 3.056, 17.194], [0.401, 3.678, 24.507], [7.537, 4.964, 17.508], [5.65, 10.08, 24.081], [9.151, 8.608, 22.689], [0.397, 6.12, 24.457], [9.299, 0.296, 20.398], [3.97, 7.291, 20.923], [9.153, 6.081, 22.496], [3.705, 3.294, 18.911], [2.144, 6.086, 22.498], [3.9, 3.681, 24.507], [1.394, 3.157, 14.92], [1.895, 2.102, 16.514], [0.399, 7.492, 22.982], [3.797, 2.183, 20.814], [5.466, 0.614, 20.351], [2.112, 7.055, 18.776], [0.4, 8.928, 24.508], [7.399, 6.122, 24.448], [6.294, 0.546, 15.088], [2.149, 4.83, 24.08], [7.398, 2.244, 22.982], [7.213, 10.065, 20.366], [3.799, 1.333, 16.044], [0.4, 2.243, 22.981], [5.649, 3.364, 22.686], [5.724, 7.012, 18.468], [8.648, 10.062, 16.115], [0.342, 1.712, 20.905], [5.652, 0.838, 22.5], [9.15, 4.829, 24.081], [0.397, 0.869, 24.452], [5.558, 2.124, 18.914], [5.815, 3.517, 14.76], [4.45, 9.943, 15.375], [8.912, 1.338, 18.78], [0.741, 9.814, 20.085], [3.139, 8.777, 16.41], [7.448, 2.098, 20.828], [7.623, 3.093, 19.037], [9.292, 1.579, 16.847], [6.158, 5.786, 16.537], [0.416, 0.637, 16.087], [2.324, 7.466, 15.369], [2.561, 2.329, 11.329], [9.697, 4.538, 13.899], [0.617, 9.376, 10.447], [0.442, 8.725, 17.037], [9.384, 4.044, 19.517], [6.284, 8.737, 15.917], [3.812, 10.107, 20.394], [4.177, 4.923, 19.992], [8.872, 6.68, 12.794], [2.299, 6.115, 13.865], [4.273, 4.535, 13.004], [7.122, 8.845, 18.299], [1.332, 8.595, 12.104]]}, "structure_after_r2SCAN": {"cell_angstrom": [10.5, 10.5, 30.0], "elements": "O Si O O O O O O O O O O O Si Si Si O O Si Si O O O O Si Si O Si Si O Si O Si O O O O Si O Si Si O O O Si O O O O O Si O O O O O O O Si O Si O Si O O Si Si Si Si O O O O Hf O O O Hf O O O Hf O O Hf O O Hf Hf O O Hf O O O O Hf O O O O Hf Hf O Hf O Hf Hf O Hf O O O Hf O O Hf O O Hf O O O Hf Hf O Hf O O O O Hf Hf O O Hf O O O O O Hf O O O Mg O O O O U Mg U O U Mg O Mg O O O O O O O O U O", "tags": "100110001110111100110010000011100110110001111101011010011110000111001100121121222111221122211111122121222221211212221121221121112212211221112221111111111111111111111111", "positions_angstrom": [[3.346, 8.942, 13.78], [8.002, 7.991, 6.377], [7.133, 3.147, 7.748], [7.842, 6.549, 9.78], [10.17, 2.067, 13.263], [8.863, 3.274, 5.84], [6.727, 7.056, 5.991], [1.797, 2.548, 8.827], [7.619, 5.739, 14.828], [5.776, 9.835, 18.219], [2.77, 5.934, 11.327], [3.029, 1.208, 6.913], [7.242, 4.416, 12.685], [7.436, 9.567, 14.984], [9.682, 1.255, 11.964], [10.433, 9.401, 15.799], [7.755, 9.486, 5.716], [6.931, 1.698, 5.492], [5.83, 3.685, 13.094], [2.768, 9.363, 12.254], [6.109, 5.636, 8.124], [7.339, 0.576, 7.852], [10.537, 2.01, 10.754], [2.779, 5.827, 8.729], [5.842, 5.8, 6.536], [6.678, 1.872, 8.619], [9.803, 2.257, 8.296], [6.895, 0.259, 6.293], [4.88, 9.345, 9.942], [1.386, 5.9, 16.218], [2.882, 4.964, 12.593], [10.271, 7.116, 8.509], [10.006, 3.238, 6.978], [2.57, 0.448, 11.981], [5.696, 2.221, 12.369], [5.298, 10.439, 6.295], [5.126, 5.764, 10.359], [6.603, 1.314, 11.356], [10.113, 4.796, 7.424], [2.876, 5.554, 7.129], [8.895, 7.682, 9.167], [7.025, 2.242, 10.109], [8.061, 1.123, 12.029], [5.807, 0.022, 10.723], [8.428, 5.288, 13.479], [10.202, 10.273, 11.999], [8.03, 8.326, 7.962], [3.532, 3.686, 10.428], [1.516, 6.285, 6.544], [0.263, 8.544, 14.474], [0.517, 3.388, 13.648], [4.183, 9.732, 8.461], [8.132, 9.104, 13.628], [0.881, 2.665, 6.328], [4.234, 6.1, 6.406], [9.42, 8.473, 10.466], [7.627, 2.115, 16.865], [3.796, 8.878, 11.041], [3.584, 5.236, 10.078], [3.01, 3.944, 6.936], [10.464, 6.344, 7.085], [6.355, 4.455, 5.721], [4.367, 0.51, 7.499], [1.684, 3.791, 12.498], [0.778, 0.107, 9.009], [6.242, 6.526, 9.476], [2.219, 2.569, 7.247], [7.271, 3.165, 6.136], [0.448, 1.623, 9.198], [5.81, 8.098, 9.534], [9.401, 7.14, 6.078], [5.075, 1.674, 8.401], [7.178, 4.444, 20.046], [9.268, 9.714, 23.952], [4.66, 6.198, 15.694], [10.04, 6.026, 18.502], [5.768, 8.251, 22.558], [0.544, 7.826, 18.819], [2.268, 0.474, 22.372], [2.269, 2.999, 22.56], [7.519, 0.508, 24.327], [0.857, 4.476, 17.771], [0.476, 6.68, 20.729], [1.81, 4.045, 19.507], [7.517, 7.132, 22.848], [4.017, 5.758, 24.319], [2.551, 1.341, 18.41], [9.755, 8.383, 12.625], [2.269, 9.716, 23.953], [4.02, 8.566, 24.379], [9.266, 0.468, 22.368], [2.274, 0.46, 20.222], [7.611, 6.886, 20.62], [5.247, 3.684, 17.275], [8.078, 7.3, 17.269], [2.676, 3.618, 17.177], [5.742, 5.982, 20.21], [4.019, 0.508, 24.323], [2.269, 8.249, 22.561], [9.22, 8.811, 19.001], [5.769, 5.725, 22.366], [2.512, 5.748, 20.285], [4.018, 1.883, 22.852], [9.268, 2.994, 22.563], [5.768, 4.467, 23.948], [7.515, 3.318, 24.378], [4.017, 7.134, 22.85], [9.13, 5.546, 20.241], [7.517, 8.566, 24.375], [5.764, 2.056, 16.056], [0.178, 2.796, 17.086], [0.52, 3.315, 24.378], [7.647, 4.717, 17.345], [5.769, 9.717, 23.952], [9.27, 8.245, 22.56], [0.516, 5.756, 24.328], [9.438, 0.002, 20.271], [4.084, 6.974, 20.795], [9.272, 5.718, 22.367], [3.822, 3.016, 18.789], [2.263, 5.722, 22.369], [4.019, 3.317, 24.378], [1.502, 2.986, 14.832], [2.031, 1.862, 16.367], [0.518, 7.129, 22.853], [3.923, 1.847, 20.677], [5.544, 0.287, 20.199], [2.206, 6.726, 18.632], [0.519, 8.565, 24.379], [7.518, 5.759, 24.319], [6.482, 0.415, 14.944], [2.268, 4.466, 23.951], [7.517, 1.881, 22.853], [7.292, 9.698, 20.198], [3.954, 1.135, 15.908], [0.519, 1.88, 22.852], [5.768, 3.0, 22.557], [5.843, 6.756, 18.367], [8.796, 9.837, 16.028], [0.452, 1.393, 20.766], [5.771, 0.474, 22.371], [9.268, 4.466, 23.952], [0.516, 0.506, 24.323], [5.701, 1.851, 18.805], [5.96, 3.462, 14.719], [4.602, 9.746, 15.249], [9.023, 1.046, 18.64], [0.86, 9.503, 19.962], [3.297, 8.572, 16.331], [7.582, 1.733, 20.698], [7.719, 2.767, 18.913], [9.438, 1.339, 16.699], [6.264, 5.559, 16.436], [0.579, 0.382, 15.962], [2.433, 7.277, 15.332], [2.512, 2.239, 11.168], [9.816, 4.465, 13.878], [0.684, 9.365, 10.368], [0.604, 8.472, 16.928], [9.475, 3.714, 19.378], [6.388, 8.608, 15.778], [3.902, 9.78, 20.257], [4.285, 4.619, 19.888], [8.992, 6.544, 12.665], [2.42, 5.958, 13.832], [4.387, 4.441, 12.963], [7.224, 8.608, 18.194], [1.402, 8.466, 11.987]]}, "run_times": ["melt and quench of 2 cells with the learned potential PET-MAD, 64 runs (168 atoms): 2,465 to 4,937 s each on 4 vCPUs (AMD EPYC, Intel Xeon).", "r²SCAN relaxation, 128 runs (168 atoms): 427 to 2,432 s each on 16 vCPUs (AMD EPYC, Intel Xeon).", "HSE06 single point, 4 runs (168 atoms): 837 to 1,033 s each on 16 vCPUs (AMD EPYC)."]}